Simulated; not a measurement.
{"formula": "AgAsSe", "space_group": "Pnma", "property": "band gap", "method": {"name": "HSE06, without phonons or spin–orbit coupling, but for the values that name the coupling", "program": "dft", "known_error": "In our tests on 80 compounds of Cu or Ag, HSE06 missed the measured gap by 0.35 eV on average, and was usually too narrow."}, "notes": ["HSE06's band edges were sought on its k-mesh, at points where the ground state's bands lie at or near their edges, and where its own levels pointed to a narrower gap. So a place that symmetry doesn't fix is usually taken from those bands, and is only rough.", "The change that spin–orbit coupling makes to the gap is from HSE06 made self-consistent with it.", "Coordinates of k are in the reciprocal axes of the conventional cell.", "The remaining notes are on the crystal's structure and ground state.", "r²SCAN+rVV10 puts Cu's and Ag's filled d levels too high, so such a compound's gap is typically 0.6 to 1.1 eV too narrow, and can close."], "caution": "Some of these results are doubtful; see the notes after them.", "values": {"band_gap_eV": 0.05, "gap_type": "indirect", "valence_top_at": "Γ", "conduction_bottom_at": "near k = (0, 0, 0.25)", "least_direct_gap_eV": 0.1, "least_direct_gap_at": "Γ", "band_gap_with_spin_orbit_eV": 0.0}, "structure": {"cell": {"a": 12.335, "b": 3.944, "c": 6.188}, "sites": [["Ag", "4c", 0.1579, 0.25, 0.0788], ["As", "4c", 0.0121, 0.25, 0.3721], ["Se", "4c", 0.3404, 0.25, 0.2985]], "relaxed_in": "r²SCAN+rVV10", "starting_structure": "a calculated one from the Materials Project"}, "ground_state": {"method": "r²SCAN+rVV10", "program": "dft", "energy_above_hull_meV_per_atom": 48, "band_gap_eV": 0.0, "magnetic_order": "none"}, "notes_on_the_results": {"notes": ["At their nearest, the two edges' k-points lie 0.25 Å⁻¹ apart.", "With the coupling, the bands touch or nearly do, so any gap is under 0.05 eV.", "The real crystal may still have a narrow gap."]}, "run_times": {"this_property": ["HSE06 single point with band energies, 2 runs (12 atoms, 64 k-points): 2.8 min (bands at 4 k-points) and 5.3 min (bands at 5 k-points) on 16 vCPUs (AMD EPYC).", "HSE06 single point, 2 runs (12 atoms): 54 s (18 k-points) and 3.8 min (64 k-points) on 16 vCPUs (AMD EPYC).", "r²SCAN+SOC single point with band energies (12 atoms, 96 k-points, with a search for the band edges over many further k-points): 53 s on 16 vCPUs (AMD EPYC).", "HSE06 single point with band energies, 3 runs (12 atoms, 18 k-points): from 29 s (bands at 5 k-points) to 42 s (bands at 9 k-points) on 16 vCPUs (AMD EPYC), summing to 1.9 min.", "HSE06+SOC single point with band energies (12 atoms, 64 k-points, bands at 1 k-point): 60 min on 16 vCPUs (AMD EPYC).", "r²SCAN single point (12 atoms, 30 k-points): 12 s on 4 vCPUs (AMD EPYC).", "r²SCAN single point (12 atoms, 288 k-points): 14 s on 16 vCPUs (AMD EPYC).", "r²SCAN single point with band energies, 4 runs (12 atoms, 160 k-points): from 11 s (bands at 40 k-points) to 31 s (bands at 450 k-points) on 16 vCPUs (AMD EPYC), summing to 74 s.", "Together these used 21 vCPU-hours."]}}